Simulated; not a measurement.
{"formula": "Zr4C2O", "space_group": "C2/m", "property": "relaxed structure and formation energy", "method": {"name": "r²SCAN", "program": "dft", "known_error": "On alloys and other crystals with few anions or none in our tests, it missed measured formation enthalpies by 0.05 eV per atom and volumes by 1.5% on average. Its competing phases and elements may have used one too. Put on one zero, their energies agreed within 0.13 meV per atom in nine of ten, but about one magnetic run in fifty ended in another state."}, "notes": ["A learned potential took the relaxation's first steps, and DFT finished it. No distortion of lower symmetry was looked for, except any that an order of spins or orbitals brings, so the crystal may be unstable against one.", "The hull is built from a list of measured and predicted phases of these elements, in the same method. Most of those were relaxed by a learned potential and then loosely by DFT, which in a few left the potential's cell as it was.", "In our tests the cohesive energies of 22 transition metals missed by 0.4 eV per atom on average, and a compound carries its elements' errors in proportion.", "The states at the Fermi level are averaged over about 0.1 eV.", "A label such as Zr1 counts that element's sites, in the structure's order.", "The formation energy is relative to ω-Zr (lower in r²SCAN than its usual form), graphite and O₂ molecules.", "Our list of phases has no other structure of this formula, so none was compared."], "values": {"formation_energy_eV_per_atom": -1.429, "energy_above_hull_meV_per_atom": 55, "cohesive_energy_eV_per_atom": 7.26, "band_gap_eV": 0.0, "states_at_fermi_level_per_eV_per_atom": 0.35, "unenhanced_sommerfeld_coefficient_mJ_per_K2_per_mol_of_atoms": 0.83, "density_g_per_cm3": 6.61, "volume_Å3_per_atom": 14.54, "magnetic_order": "none", "dimensions_of_bonding": 3, "is_polar": false, "nearest_neighbours_Å": {"Zr–C": 2.27, "Zr–O": 2.33}, "neighbours": {"Zr1": "3 C (2 at 2.27 and 1 at 2.31 Å), 1 O at 2.33 Å and 12 Zr at 3.19 to 3.51 Å", "Zr2": "3 C (1 at 2.27 and 2 at 2.32 Å), 2 O at 2.38 Å and 12 Zr at 3.20 to 3.44 Å", "C": "6 Zr (3 at 2.27, 1 at 2.31 and 2 at 2.32 Å)", "O": "6 Zr (2 at 2.33 and 4 at 2.38 Å)"}, "lowest_mixture_of_other_formulas": [{"formula": "Zr6C3O2", "space_group": "C2/m", "share_of_atoms": 0.698, "formation_energy_eV_per_atom": -1.685, "structure_is_from": "Alexandria"}, {"formula": "Zr3C2", "space_group": "Fddd", "share_of_atoms": 0.238, "formation_energy_eV_per_atom": -0.885, "structure_is_from": "OQMD"}, {"formula": "Zr3O", "space_group": "R-3c", "share_of_atoms": 0.064, "formation_energy_eV_per_atom": -1.52, "structure_is_from": "the Materials Project"}], "energy_above_that_mixture_meV_per_atom": 55}, "structure": {"cell": {"a": 12.268, "b": 3.278, "c": 5.685, "beta": 117.12}, "sites": [["Zr", "4i", 0.1313, 0, 0.8072], ["Zr", "4i", 0.3676, 0, 0.7054], ["C", "4i", 0.2575, 0, 0.2585], ["O", "2a", 0, 0, 0]], "relaxed_in": "r²SCAN", "before_relaxation": {"source": "a calculated one from the Alexandria database", "space_group": "C2/m", "cell": {"a": 12.362, "b": 3.291, "c": 5.715, "beta": 117.38}, "sites": [["Zr", "4i", 0.1313, 0, 0.8059], ["Zr", "4i", 0.367, 0, 0.7055], ["C", "4i", 0.2577, 0, 0.258], ["O", "2a", 0, 0, 0]]}}, "notes_on_the_results": {"notes": ["The relaxed crystal is itself among the listed phases, one from Alexandria.", "No lower state came from starting with parallel spins."]}, "run_times": {"relaxation_and_ground_state": ["The learned potential PET-MAD, first guess at the structure, which DFT may not use (7 atoms): 12 s on 4 vCPUs (AMD EPYC).", "r²SCAN single point, 4 runs (7 atoms): from 5 s (324 k-points, light settings) to 11 s (96 k-points, spin-polarised) on 4 vCPUs (AMD EPYC), summing to 35 s.", "r²SCAN single point (7 atoms, 960 k-points): 9 s on 16 vCPUs (AMD EPYC).", "r²SCAN relaxation, 2 runs (7 atoms): 7 s (384 k-points, 5 steps) and 7 s (960 k-points, 4 steps) on 16 vCPUs (AMD EPYC).", "r²SCAN single point with band energies (7 atoms, 432 k-points, bands at 516 k-points): 9 s on 16 vCPUs (AMD EPYC).", "Together these used 12 vCPU-minutes."]}}